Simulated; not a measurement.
{"formula": "Nb2Fe3Ge", "space_group": "R-3m", "property": "Bader charges", "method": {"name": "r²SCAN, with Bader's analysis of the density", "program": "our DFT code", "known_error": "In our tests on over 100 crystals, our DFT code's and VASP's mean charges of an element differed by 0.01 e in the median, and by about 0.3 e at most, in perchlorates, where our DFT code's match a calculation with all the electrons."}, "notes": ["A Bader charge is not an oxidation state: in a salt it's usually smaller, and in an alloy it also counts how the atoms share the space.", "Our own script averages the atoms' charges, and gives any maximum of the density on a bond between two like atoms of a non-metal or metalloid to those atoms.", "Electrons between the atoms, as in an electride, count as an atom's unless the density has a maximum there.", "The remaining notes are on the crystal's structure and ground state.", "r²SCAN puts the magnetic metals Cr, Fe and Co too low in energy beside many of their compounds, so one that has been made can seem unstable, most of all where that element is among its competing phases.", "r²SCAN can give a metal moments that are too large, or that the real one lacks, and can choose the wrong order."], "caution": "The crystal's structure or ground state is in some doubt; see the notes after the results.", "structure": {"cell": {"a": 4.854, "c": 12.272}, "sites": [["Nb", "6c", 0, 0, 0.375], ["Fe", "9d", 0.5, 0, 0.5], ["Ge", "3a", 0, 0, 0]], "relaxed_in": "r²SCAN", "starting_structure": "a calculated one from the Alexandria database"}, "values": {"mean_charges_e": {"Nb": 0.83, "Fe": -0.29, "Ge": -0.78}, "mean_basin_volumes_Å3": {"Nb": 15.0, "Fe": 12.6, "Ge": 15.6}}, "ground_state": {"method": "r²SCAN", "program": "our DFT code", "energy_above_hull_meV_per_atom": 29, "magnetic_order": "antiferromagnetic"}, "notes_on_the_results": {"notes": ["The remaining notes are on the crystal's structure and ground state.", "Another structure of this formula, one built by analogy with a form of Nb₂Co₃Ge, in space group P6_3/mmc, lies 10 meV per atom below the crystal."]}, "run_times": {"this_property": ["Our DFT code, r²SCAN single point with Bader charges (12 atoms, 500 k-points, spin-polarised): 11 s on 16 vCPUs (AMD EPYC)."]}}